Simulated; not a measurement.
{"formula": "YZnSn2", "space_group": "P4/nmm", "property": "surface energy and work function", "of": {"face": "(0 0 1)", "termination": "half a plane of Sn, with Y at 2.48 Å beneath it as cut"}, "method": {"name": "r²SCAN on a slab", "program": "dft"}, "notes": ["The cut leaves half of one plane on each side, and a face that ends in a whole plane can have very different values.", "The cut breaks 21.3 Y–Sn (3.29 Å) and 10.6 Sn–Sn (3.06 Å) bonds per nm², for the two new faces together.", "The slab is bare and stoichiometric. A learned potential (PET-OMat) chose its cut and starting positions, from which r²SCAN relaxed it.", "The values leave out spin–orbit coupling.", "The remaining notes are on the crystal's structure and ground state.", "r²SCAN puts grey tin, the reference for Sn, about 0.1 eV per atom too far below white tin, the metal (against the real difference in Mehl et al., arXiv:2010.07168). So a metal's formation energy can be about 0.1 eV too high for each Sn atom, as our fit to measured intermetallics also finds, with a wide scatter. That changes its energy above the hull only where elemental Sn is a competing phase."], "caution": "Some of these results are doubtful; see the notes after them.", "structure": {"origin_choice": 2, "cell": {"a": 4.334, "c": 9.9}, "sites": [["Y", "2c", 0.25, 0.25, 0.2497], ["Zn", "2a", 0.75, 0.25, 0], ["Sn", "2b", 0.75, 0.25, 0.5], ["Sn", "2c", 0.25, 0.25, 0.8224]], "relaxed_in": "r²SCAN", "starting_structure": "a calculated one from the Materials Project", "slab": {"atoms": 32, "thickness_A": 19.8, "surface_cell": {"a": 4.33, "b": 8.67, "gamma": 90.0}}}, "values": {"surface_energy_J_per_m2": null, "work_function_eV": null}, "ground_state": {"method": "r²SCAN", "program": "dft", "energy_above_hull_meV_per_atom": 32, "magnetic_order": "none"}, "notes_on_the_results": {"notes": ["More than 3.5 Å below the face, neighbouring atoms move 0.7 Å against each other as the slab relaxes, so it may no longer be a piece of this crystal. So its figures are unreliable, and none is given as a value."], "on_the_method": {"known_error": "None applies, since it gives no value."}}, "run_times": {"this_property": ["The learned potential PET-OMat, first guess at the structure, which DFT may not use (8 atoms): 16 s on 4 vCPUs (AMD EPYC).", "The learned potential PET-OMat, screening and relaxations of candidate slabs, 3 runs (at most 112 atoms): from 26 s (1 face) to 3.1 min (12 faces) on 16 vCPUs, summing to 4.1 min.", "r²SCAN relaxation in a fixed cell, 4 runs (cell with vacuum): from 24 s (16 atoms, 81 k-points, 4 steps) to 4.8 min (32 atoms, 45 k-points, 21 steps) on 16 vCPUs (Intel Xeon), summing to 7.2 min.", "r²SCAN single point, 5 runs: from 30 s (16 atoms, 637 k-points) to 48 s (32 atoms, 45 k-points, cell with vacuum) on 16 vCPUs (Intel Xeon), summing to 3.1 min.", "r²SCAN single point, 3 runs (8 atoms): from 39 s (1,183 k-points) to 2.8 min (1,125 k-points) on 4 vCPUs (Intel Xeon), summing to 4.5 min.", "Together these used 4.2 vCPU-hours.", "These runs were for 4 cuts of its faces together."]}}